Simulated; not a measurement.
{"formula": "C12H12CoN10O10S2", "space_group": "P-1", "property": "electric field gradients and quadrupole couplings", "method": {"name": "r²SCAN+rVV10", "program": "dft", "known_error": "In our tests on 74 crystals, none a known magnet or with a U, 83 quadrupole couplings lay typically 10% from the measured ones, but small ones can be far off, and in four salts with nearly degenerate d orbitals Fe's Mössbauer splittings were mostly 1.6 to 3 times too large."}, "notes": ["The gradients are for atoms at rest. Vzz is the tensor's principal value of largest size. A coupling is the size of eQVzz/h, for the isotope's tabulated quadrupole moment Q (Stone, IAEA, INDC(NDS)-0833, 2021). A site's number counts its element's sites in the structure's order.", "The gradients are those of the magnetic state, whose order, uneven filling of the orbitals or slight distortion can give a site a gradient or an asymmetry that the structure's symmetry forbids. Where it makes a site's atoms differ, the largest is given. An NQR line leaves out the hyperfine field of that order, which would split it.", "Our tests had no ²H, and no ¹⁴N in a molecule. Where water or a CH₃, NH₃ or NH₄ group turns, a measured coupling is an average, and can be far smaller.", "The remaining notes are on the crystal's structure and ground state.", "Without a U, the gap in r²SCAN+rVV10 of a compound with moments on an open d shell can be several times too narrow.", "r²SCAN+rVV10 can choose the wrong magnetic order, or give one to a crystal that really has none."], "caution": "Some of these results are doubtful; see the notes after them.", "structure": {"cell": {"a": 6.45, "b": 8.771, "c": 9.958, "alpha": 64.41, "beta": 77.28, "gamma": 82.79}, "sites": [["Co", "1a", 0, 0, 0], ["C", "2i", 0.0353, 0.3641, 0.7299], ["C", "2i", 0.1626, 0.4987, 0.658], ["C", "2i", 0.1609, 0.9999, 0.6726], ["C", "2i", 0.2699, 0.3149, 0.8716], ["C", "2i", 0.2644, 0.783, 0.8589], ["C", "2i", 0.283, 0.9033, 0.6075], ["O", "2i", 0.2784, 0.9166, 0.0911], ["O", "2i", 0.3209, 0.0757, 0.2014], ["O", "2i", 0.3533, 0.8027, 0.317], ["O", "2i", 0.3892, 0.3489, 0.4329], ["O", "2i", 0.4003, 0.4737, 0.1529], ["N", "2i", 0.1044, 0.2508, 0.8614], ["N", "2i", 0.15, 0.9239, 0.828], ["N", "2i", 0.3183, 0.9334, 0.205], ["N", "2i", 0.3124, 0.4666, 0.749], ["N", "2i", 0.3505, 0.7649, 0.728], ["H", "2i", 0.1033, 0.6596, 0.3012], ["H", "2i", 0.0826, 0.1203, 0.6174], ["H", "2i", 0.1679, 0.6103, 0.553], ["H", "2i", 0.2934, 0.6933, 0.9687], ["H", "2i", 0.3296, 0.9154, 0.4924], ["H", "2i", 0.3615, 0.2589, 0.961], ["S", "2i", 0.5002, 0.599, 0.7186]], "relaxed_in": "r²SCAN+rVV10", "starting_structure": "a measured one from the Crystallography Open Database"}, "values": {"sites": {"Co": {"Vzz_1e21_V_per_m2": 12.8, "asymmetry": 0.99, "isotope": "59Co", "quadrupole_coupling_size_MHz": 130, "highest_NQR_line_MHz": 24.9}, "C1": {"Vzz_1e21_V_per_m2": -2.39, "asymmetry": 0.1}, "C2": {"Vzz_1e21_V_per_m2": -2.76, "asymmetry": 0.86}, "C3": {"Vzz_1e21_V_per_m2": -2.17, "asymmetry": 0.08}, "C4": {"Vzz_1e21_V_per_m2": -3.01, "asymmetry": 0.17}, "C5": {"Vzz_1e21_V_per_m2": -2.73, "asymmetry": 0.21}, "C6": {"Vzz_1e21_V_per_m2": -3.12, "asymmetry": 0.71}, "O1": {"Vzz_1e21_V_per_m2": 22.6, "asymmetry": 0.72, "isotope": "17O", "quadrupole_coupling_size_MHz": 14.0, "highest_NQR_line_MHz": 3.88}, "O2": {"Vzz_1e21_V_per_m2": -20.8, "asymmetry": 0.98, "isotope": "17O", "quadrupole_coupling_size_MHz": 12.9, "highest_NQR_line_MHz": 3.41}, "O3": {"Vzz_1e21_V_per_m2": 21.0, "asymmetry": 0.96, "isotope": "17O", "quadrupole_coupling_size_MHz": 13.0, "highest_NQR_line_MHz": 3.47}, "O4": {"Vzz_1e21_V_per_m2": 11.0, "asymmetry": 0.12, "isotope": "17O", "quadrupole_coupling_size_MHz": 6.79, "highest_NQR_line_MHz": 2.03}, "O5": {"Vzz_1e21_V_per_m2": 11.5, "asymmetry": 0.04, "isotope": "17O", "quadrupole_coupling_size_MHz": 7.09, "highest_NQR_line_MHz": 2.13}, "N1": {"Vzz_1e21_V_per_m2": -5.92, "asymmetry": 0.22, "isotope": "14N", "quadrupole_coupling_size_MHz": 2.93, "highest_NQR_line_MHz": 2.36}, "N2": {"Vzz_1e21_V_per_m2": -5.98, "asymmetry": 0.21, "isotope": "14N", "quadrupole_coupling_size_MHz": 2.95, "highest_NQR_line_MHz": 2.37}, "N3": {"Vzz_1e21_V_per_m2": 0.69, "asymmetry": 0.37, "isotope": "14N", "quadrupole_coupling_size_MHz": 0.339, "highest_NQR_line_MHz": 0.286}, "N4": {"Vzz_1e21_V_per_m2": -6.69, "asymmetry": 0.41, "isotope": "14N", "quadrupole_coupling_size_MHz": 3.31, "highest_NQR_line_MHz": 2.82}, "N5": {"Vzz_1e21_V_per_m2": -6.65, "asymmetry": 0.42, "isotope": "14N", "quadrupole_coupling_size_MHz": 3.29, "highest_NQR_line_MHz": 2.81}, "H1": {"Vzz_1e21_V_per_m2": 2.82, "asymmetry": 0.07, "isotope": "2H", "quadrupole_coupling_size_MHz": 0.195, "highest_NQR_line_MHz": 0.15}, "H2": {"Vzz_1e21_V_per_m2": 2.98, "asymmetry": 0.09, "isotope": "2H", "quadrupole_coupling_size_MHz": 0.206, "highest_NQR_line_MHz": 0.159}, "H3": {"Vzz_1e21_V_per_m2": 2.9, "asymmetry": 0.12, "isotope": "2H", "quadrupole_coupling_size_MHz": 0.2, "highest_NQR_line_MHz": 0.156}, "H4": {"Vzz_1e21_V_per_m2": 2.8, "asymmetry": 0.1, "isotope": "2H", "quadrupole_coupling_size_MHz": 0.194, "highest_NQR_line_MHz": 0.15}, "H5": {"Vzz_1e21_V_per_m2": 2.75, "asymmetry": 0.09, "isotope": "2H", "quadrupole_coupling_size_MHz": 0.19, "highest_NQR_line_MHz": 0.147}, "H6": {"Vzz_1e21_V_per_m2": 2.76, "asymmetry": 0.1, "isotope": "2H", "quadrupole_coupling_size_MHz": 0.191, "highest_NQR_line_MHz": 0.148}, "S": {"Vzz_1e21_V_per_m2": -7.47, "asymmetry": 0.45, "isotope": "33S", "quadrupole_coupling_size_MHz": 12.5, "highest_NQR_line_MHz": 6.47}}}, "ground_state": {"method": "r²SCAN+rVV10", "program": "dft", "energy_above_hull_meV_per_atom": 451, "magnetic_order": "ferromagnetic", "kind_of_order_is_decided_in_this_method": false}, "notes_on_the_results": {"notes": ["By Löwdin's projections, Co's d orbitals hold 7.26 electrons, and dxy + dx²−y² − (dxz + dyz)/2 − dz² is +0.40, with z along the axis of Vzz. These counts move charge from anions to cations, so they compare only between sites with like neighbours, and to about 0.03 electron. A positive imbalance makes Vzz more positive, but uneven p orbitals, which aren't counted, often outweigh it.", "Where the asymmetry is near 1, Vzz's sign and axis say little.", "The remaining notes are on the crystal's structure and ground state.", "Its volume ends 6% smaller than in the measured structure from which it began. The calculation leaves out thermal and zero-point expansion.", "The magnetic order is undecided, since the lowest states are too close to rank with confidence."]}, "run_times": {"this_property": ["r²SCAN+rVV10 single point with electric field gradients (47 atoms, 80 k-points, spin-polarised): 2.2 min on 16 vCPUs (AMD EPYC).", "r²SCAN+rVV10 single point (47 atoms, 80 k-points, spin-polarised): 2.2 min on 16 vCPUs (AMD EPYC).", "Together these used 71 vCPU-minutes."]}}